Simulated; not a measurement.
{"formula": "ZnInSn2", "space_group": "P4/mmm", "property": "orbital make-up of the electronic states", "method": {"name": "r²SCAN, with Löwdin's projections of the states", "program": "our DFT code", "known_error": "In our tests on 61 crystals, our DFT code and VASP agreed within 0.05 eV on a centre and 1 point on a share nine times in ten, but another choice of orbitals often changes a share by 10 to 60% of itself, and typically moves a centre by 0.1 eV, or by 0.3 for an early metal's d and 0.7 for a metal's p."}, "notes": ["Our DFT code projects the states on free atoms' orbitals, made orthogonal by Löwdin's method, and our own script averages over energy, so counts and shares are approximate.", "A shell's centre is the mean energy of the middle 80% of its filled states, over all its element's atoms, and its marks are the means around their 10% and 90% points. Its count includes its share of the bonds, so a formally empty shell has one too.", "In our tests against measurement (in arXiv:1505.05245 and arXiv:2007.11150), r²SCAN put the d states of Zn and Cd 1.6 to 3.2 eV too high.", "Energies are from the Fermi level, and states are counted down to −17 eV. A shell may have gaps between its marks, so its centre is a mean and needn't be a level. Weight in a distant band can pull a mark far out, and the centre too.", "Densities of states are of both spins, and are converged to about 5%, except beside narrow peaks and in dips. Those at the Fermi level are averaged over about 0.1 eV, so beside a steep edge they take in its tail.", "The rest of the states lies in shells that aren't named, such as most elements' outer s, or in no orbital, as between the atoms. Most metals' empty p shells aren't projected on, so their neighbours' counts and shares take in part of that weight.", "These states are calculated without spin–orbit coupling, which would split In 5p and Sn 5p.", "The remaining notes are on the crystal's structure and ground state.", "r²SCAN puts grey tin, the reference for Sn, about 0.1 eV per atom too far below white tin, the metal (against the real difference in Mehl et al., arXiv:2010.07168). So a metal's formation energy can be about 0.1 eV too high for each Sn atom, as our fit to measured intermetallics also finds, with a wide scatter. That changes its energy above the hull only where elemental Sn is a competing phase."], "structure": {"cell": {"a": 3.391, "c": 8.382}, "sites": [["Zn", "1a", 0, 0, 0], ["In", "1b", 0, 0, 0.5], ["Sn", "2h", 0.5, 0.5, 0.2132]], "relaxed_in": "r²SCAN", "starting_structure": "a calculated one from the Alexandria database"}, "values": {"filled_shells": {"Zn 3d": {"electrons_per_atom": 10.0, "centre_eV": -7.61, "lower_mark_eV": -8.0, "upper_mark_eV": -7.3}, "In 5s": {"electrons_per_atom": 1.5, "centre_eV": -4.31, "lower_mark_eV": -8.2, "upper_mark_eV": -1.0}, "In 5p": {"electrons_per_atom": 1.6, "centre_eV": -4.16, "lower_mark_eV": -9.2, "upper_mark_eV": -0.6}, "Sn 5s": {"electrons_per_atom": 1.7, "centre_eV": -6.68, "lower_mark_eV": -9.8, "upper_mark_eV": -2.0}, "Sn 5p": {"electrons_per_atom": 2.6, "centre_eV": -3.31, "lower_mark_eV": -7.9, "upper_mark_eV": -0.6}}, "states_at_the_fermi_level_per_eV_per_atom": 0.47, "mean_states_per_eV_per_atom_in_ranges_from_the_fermi_level": {"−1.5 to 0 eV": 0.42, "−0.3 to 0 eV": 0.49, "0 to 0.3 eV": 0.43, "0 to 1.5 eV": 0.46}, "shares_at_the_fermi_level_percent": {"Sn 5p": 53, "In 5p": 16, "Sn 5s": 9, "In 5s": 7, "Zn 3d": 1, "the rest": 15}, "states_at_the_fermi_level_per_eV_per_atom_of_its_element": {"Zn 3d": 0.011, "In 5s": 0.13, "In 5p": 0.29, "Sn 5s": 0.082, "Sn 5p": 0.49}}, "ground_state": {"method": "r²SCAN", "program": "our DFT code", "energy_above_hull_meV_per_atom": 185, "magnetic_order": "none"}, "notes_on_the_results": {"notes": ["Within 1.5 eV of the Fermi level the density of states, per eV and atom and averaged over about 0.1 eV, is highest (0.51) at +0.95 eV. Within 1.5 eV of the Fermi level it is lowest (0.39) at −1.25 eV."]}, "run_times": {"this_property": ["Our DFT code, r²SCAN single point with density of states (4 atoms, 605 k-points, 2,888-point k-mesh for the density of states): 22 s on 4 vCPUs (Intel Xeon)."]}}